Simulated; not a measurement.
{"formula": "KNiF3", "space_group": "Pm-3m", "property": "relaxed structure and formation energy", "method": {"name": "r²SCAN+U (U = 2.4 eV on Ni)", "program": "dft", "known_error": "On oxides and halides with a U in our tests, it missed measured formation enthalpies by 0.03 eV per atom and volumes by 1% on average. Its competing phases and elements may have used any of our builds. Put on one zero, their energies agreed within 0.13 meV per atom in nine of ten, but about one magnetic run in fifty ended in another state."}, "notes": ["A learned potential took the relaxation's first steps, and DFT finished it. No distortion of lower symmetry was looked for, except any that an order of spins or orbitals brings, so the crystal may be unstable against one.", "The hull is built from a list of measured and predicted phases of these elements, in the same method. Most of those were relaxed by a learned potential and then loosely by DFT, which in a few left the potential's cell as it was.", "The energies of the metals with a U, and of O₂, F₂ and Cl₂, each have a shift that is fitted to measured formation enthalpies.", "In our tests on fluorides of Cr and Co, the method favoured the metal's higher valence by about 0.2 eV per metal atom, which bears on the energy above the hull.", "The formation energy is relative to bcc K, Ni's fitted energy and F₂'s fitted energy.", "Its gap is called direct or indirect in the zone of the magnetic cell, which is twice as large as the crystal's primitive cell and folds its bands.", "In our tests on five chlorides and bromides, the gap in r²SCAN with a U was up to 1.5 eV too narrow. We have tested no fluoride, whose gap may be several eV too narrow.", "r²SCAN+U can choose the wrong magnetic order, or give one to a crystal that really has none."], "caution": "Some of these results are doubtful; see the notes after them.", "values": {"formation_energy_eV_per_atom": -2.675, "energy_above_hull_meV_per_atom": 0, "band_gap_eV": 5.11, "gap_is_direct": true, "least_direct_gap_eV": 5.11, "density_g_per_cm3": 3.97, "volume_Å3_per_atom": 12.95, "magnetic_order": "antiferromagnetic", "kind_of_order_is_decided_in_this_method": true, "net_moment_μB_per_formula_unit": 0.0, "dimensions_of_bonding": 3, "is_polar": false, "nearest_neighbours_Å": {"Ni–F": 2.01, "K–F": 2.84}, "neighbours": {"K": "12 F at 2.84 Å [KF₁₂ cuboctahedron]", "Ni": "6 F at 2.01 Å [NiF₆ octahedron]", "F": "2 Ni at 2.01 Å (180° apart) and 4 K at 2.84 Å"}, "shortest_distances_of_other_pairs_Å": {"K–Ni": 3.48}, "lowest_mixture_of_other_formulas": [{"formula": "K4Ni3F10", "space_group": "I4/mmm", "share_of_atoms": 0.85, "formation_energy_eV_per_atom": -2.713, "structure_is_from": "Alexandria"}, {"formula": "NiF2", "space_group": "P4_2/mnm", "share_of_atoms": 0.15, "formation_energy_eV_per_atom": -2.309, "structure_is_from": "the Materials Project"}], "energy_above_that_mixture_meV_per_atom": -23}, "measured": ["Measured at an unlisted temperature: a = 4.000 Å (Wyckoff, The Structure of Crystals, second edition, 1931; COD 5910032). Cells that old were often given in kX units, and so may be 0.2% too short. The relaxed volume is 1.2% larger.", "The measured magnetic order is antiferromagnetic, in a G-type pattern (quoted by Kholid et al., Nature Communications, 2023).", "The measured Néel temperature is 245 K, by SQUID magnetometry, on a single crystal (Kholid et al., Nature Communications, 2023).", "The measured bulk modulus is 85.1 GPa, at room temperature, from the elastic constants, on a single crystal (assessed by Jones, thesis, 1976).", "The measured isotropic shear modulus is 45.6 GPa, at room temperature, from the elastic constants, on a single crystal (assessed by Jones, thesis, 1976). In a magnet, the spins and their domains can soften a measured modulus.", "The measured Debye temperature is 479 K, from room-temperature elastic constants, on a single crystal (assessed by Jones, thesis, 1976).", "The measured highest infrared-active phonon that isn't an LO mode is 448 cm⁻¹, at room temperature, by infrared reflectivity (Dubrovin, thesis, 2021).", "The measured static permittivity is 5.61, at room temperature, by infrared reflectivity (Dubrovin, thesis, 2021).", "The measured electronic permittivity is 2.14, at room temperature, by infrared reflectivity (Dubrovin, thesis, 2021).", "A real order can be non-collinear, or repeat over a longer distance than any of the few arrangements that are calculated.", "Measured: band gap 6.2 eV (cubic perovskite, approximate value).", "Measured: density 3.99 g/cm³ (perovskite).", "Measured: density 3.986 g/cm³ (cubic perovskite, 298 K, X-ray density)."], "structure": {"cell": {"a": 4.016}, "sites": [["K", "1a", 0, 0, 0], ["Ni", "1b", 0.5, 0.5, 0.5], ["F", "3c", 0, 0.5, 0.5]], "relaxed_in": "r²SCAN+U (U = 2.4 eV on Ni)", "before_relaxation": {"source": "a measured one from the Crystallography Open Database", "space_group": "Pm-3m", "cell": {"a": 4}, "sites": [["K", "1a", 0, 0, 0], ["Ni", "1b", 0.5, 0.5, 0.5], ["F", "3c", 0, 0.5, 0.5]]}}, "notes_on_the_results": {"notes": ["Through its 6 F, Ni shares corners with 6 Ni (Ni–F–Ni 180°). That count leaves out K.", "Learned potentials relaxed some other structures of this formula and put them higher, and DFT didn't calculate them, so one may still be lower. The nearest is in space group R-3m, and is estimated to lie about 50 meV per atom higher.", "The relaxed crystal is itself among the listed phases, one from the Materials Project, and the Materials Project or the COD lists a sample in its space group.", "Occupations of the d shells' natural orbitals, out of 1 for each spin, with U = 2.4 eV on Ni: Ni, majority 1.00 × 3, 0.99 × 2 and minority 1.00 × 3, 0.11 × 2."]}, "run_times": {"relaxation_and_ground_state": ["r²SCAN+U single point, 8 runs: from 5 s (5 atoms, 128 k-points, spin-polarised) to 9 s (10 atoms, 7×7×7 k-mesh, spin-polarised) on 4 vCPUs, summing to 51 s.", "r²SCAN+U relaxation (5 atoms, 128 k-points, spin-polarised, 4 steps): 8 s on 4 vCPUs (Intel Xeon).", "r²SCAN+U single point with band energies, 2 runs (10 atoms, 7×7×7 k-mesh, spin-polarised): 6 s (bands at 6 k-points) and 12 s (bands at 33 k-points) on 4 vCPUs (Intel Xeon).", "Together these used 5.1 vCPU-minutes."]}}